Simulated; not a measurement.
{"formula": "Sr4BiPO", "space_group": "I4mm", "property": "second-order optical susceptibility", "method": {"name": "r²SCAN perturbation theory to third order, for the electrons at low frequency with the ions held, on the structure from r²SCAN+rVV10", "program": "The DFT code, with our own scripts for the figures over directions", "known_error": "In our tests on CdTe, ZnGeP₂, GaAs and ZnO, whose gaps in r²SCAN are under 1.5 eV, the largest entries were 1.2, 1.2, 1.35 and 3.2 times those measured with infrared light (ZnO's by Zu et al., arXiv:2304.14532), and a smaller entry was far rougher."}, "notes": ["The response has local fields but no excitons, and keeps r²SCAN's own gap, which is about 1.5 eV on its k-mesh, though a mesh can miss the band edges.", "d is half of χ⁽²⁾, in Voigt's notation with x, y and z along a, b and c. Symmetry, and Kleinman's at low frequency, gives the entries that aren't listed, and all change sign in the inverted crystal.", "A powder's d is Kurtz and Perry's root mean square over orientations, which ignores phase matching. The largest d is a size, without its sign.", "If spin–orbit coupling, which this response leaves out, makes the real gap narrower than r²SCAN's is without it, the electrons' response is probably larger.", "Where a cation has a lone pair, as Pb, Bi and Sn can, r²SCAN can greatly overstate the polar distortion, as it did in PbTiO₃ and Sn₂P₂S₆.", "The tests that give the known error had no compound of Bi.", "The remaining notes are on the crystal's structure and ground state.", "Without spin–orbit coupling, the gap in r²SCAN+rVV10 of a compound of Pb, Bi or Po can be far wider than the real one, as it is in PbTe and Bi₂Te₃.", "With spin–orbit coupling a gap in r²SCAN+rVV10 is usually too narrow, so it needn't be nearer the real one than the gap without."], "values": {"powder_d_pm_per_V": 6.16, "largest_d_with_pump_and_harmonic_polarised_alike_pm_per_V": 9.35, "light_polarised_for_that_d": "along c", "d_pm_per_V": {"d33": 9.35, "d31": -6.15}, "refractive_indices_for_light_polarised": {"across c": 2.708, "along c": 2.614}, "miller_ratio_pm_per_V": 0.026}, "structure": {"cell": {"a": 4.863, "c": 17.161}, "sites": [["Sr", "2a", 0, 0, 0], ["Sr", "2a", 0, 0, 0.3554], ["Sr", "4b", 0, 0.5, 0.1578], ["Bi", "2a", 0, 0, 0.8043], ["P", "2a", 0, 0, 0.5336], ["O", "2a", 0, 0, 0.142]], "relaxed_in": "r²SCAN+rVV10", "starting_structure": "a calculated one from the Alexandria database"}, "ground_state": {"method": "r²SCAN+rVV10", "program": "dft", "energy_above_hull_meV_per_atom": 3, "magnetic_order": "none"}, "notes_on_the_results": {"notes": ["Miller's ratio is the powder's d over the cube of the mean linear susceptibility. The run bounds its own numerical error at 0.01 pm/V in an entry of d."]}, "run_times": {"this_property": ["r²SCAN DFPT Raman tensors and χ⁽²⁾ with their ground state (7 atoms, 5×5×5 k-mesh, 12×12×12 k-mesh for the density and further k-points of its own for the field's response): 6.9 min on 16 vCPUs (AMD EPYC)."]}}